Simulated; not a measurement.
{"formula": "HgGa4As4Se", "space_group": "R3m", "property": "doping limits", "method": {"name": "r²SCAN+rVV10 supercells of the charged native defects, at one k-point, corrected for their size, and set against HSE06's band edges", "program": "VASP 6.6.1, with our DFT code for the band edges and the permittivity, and pydefect 0.10.1 for the correction", "known_error": "Where two crystals' limits differed by 0.75 eV or more, the one with the lower value had reached the higher measured carrier density in 26 of 26 p-type pairs, mostly against three oxides, and 36 of 47 n-type ones, and in wide gaps the limits can be too hopeful by 0.7 eV or more."}, "notes": ["A limit is the Fermi level at which the first of these native defects costs nothing, and says nothing of whether a dopant dissolves or is shallow.", "The remaining notes are on the crystal's structure and ground state.", "Without spin–orbit coupling, a narrow gap in r²SCAN+rVV10 of a compound of Sb, Te, Hg or Tl can be too wide as well as too narrow.", "With spin–orbit coupling a gap in r²SCAN+rVV10 is usually too narrow, so it needn't be nearer the real one than the gap without."], "caution": "Some of these results are doubtful; see the notes after them.", "values": {"host_band_gap_eV": 0.98, "p_type_limit_above_valence_band_eV": 0.53, "n_type_limit_below_conduction_band_eV": 0.06, "growth_for_these_limits": "the only one that competing phases leave"}, "structure": {"cell": {"a": 4.026, "c": 50.365}, "sites": [["Hg", "3a", 0, 0, 0], ["Ga", "3a", 0, 0, 0.1949], ["Ga", "3a", 0, 0, 0.3992], ["Ga", "3a", 0, 0, 0.5925], ["Ga", "3a", 0, 0, 0.7971], ["As", "3a", 0, 0, 0.0503], ["As", "3a", 0, 0, 0.2436], ["As", "3a", 0, 0, 0.4479], ["As", "3a", 0, 0, 0.8457], ["Se", "3a", 0, 0, 0.6402]], "relaxed_in": "r²SCAN+rVV10", "starting_structure": "a calculated one, made by putting other elements into a structure from the Materials Project or the Crystallography Open Database and relaxing it with the learned potential PET-OMat"}, "ground_state": {"method": "r²SCAN+rVV10", "program": "our DFT code", "energy_above_hull_meV_per_atom": 17, "magnetic_order": "none"}, "notes_on_the_results": {"notes": ["The limits are from vacancies of Hg, Ga, As and Se; interstitial Hg, Ga, As and Se; the antisites Se on As, Se on Hg, Se on Ga, As on Hg, As on Ga, Hg on Se, Hg on As, Ga on Se, Ga on Hg, As on Se, Hg on Ga and Ga on As. Of the sites of Ga and As, only three each were calculated. Net charges are in brackets, with any spin. With its electrons paired, each is taken at its usual charges, or, if it has none, at growing charges of both signs, up to one that is too great for it, and beyond 4 only as far as its ions' full charges lead. Unpaired electrons are tried where one of those states has a level for them. A listed state needn't be the defect's stable one anywhere in the gap, and at a high charge may include carriers that the host traps beside it. The supercell has 70 atoms, and its images lie 10.7 Å apart. There, at one mean-value k-point, away from Γ, VASP relaxed 152 defect structures with PBEsol, and then, with r²SCAN+rVV10, each defect's best at each charge that it held. A relaxation stops, often at its first step in the second functional, once it is predicted to gain under 4 meV more in the first or 8 meV in the second, and that gain is counted. One that runs out of steps may have up to 50 meV left. The size correction (after Kumagai and Oba) uses a static permittivity of 14.7 to 15.8 by axis.", "Aligned by the mean electrostatic potential, HSE06's valence-band top lies 0.18 eV below r²SCAN+rVV10's, and its conduction-band bottom 0.26 eV above r²SCAN+rVV10's, whose gap is 0.55 eV with the supercell's settings. These values leave out spin–orbit coupling, which narrows the ground state's gap by 0.11 eV. The chemical potentials are bounded by the crystal's competing phases, calculated in our DFT code with r²SCAN+rVV10 at 0 K. Any lower form of its own formula is ignored. These energies put the crystal 17 meV per atom above its competing phases of other formulas, which is within the functional's error, so it is taken as level with them, which narrows the chemical potentials' range or fixes them.", "p-type limit: 0.53 eV, counted from the valence-band top into the gap. With the Fermi level there, Ga on Hg (+) costs nothing. This is with chemical potentials, counted from the elements at 0 K, of 0.00 eV for Hg, −0.88 eV for Ga, 0.00 eV for As and −0.60 eV for Se, in equilibrium with elemental As, elemental Hg, solid GaAs from the Materials Project and solid HgGa₂Se₄ from the Materials Project.", "In that growth, with the Fermi level at the valence-band top, the formation energies, in the order in which the donors would pin it, are −0.53 eV for Ga on Hg (+), −0.14 eV for Se on As (+), 0.26 eV for Hg on Se (2+), 0.43 eV for As on Ga (2+), 1.01 eV for interstitial Ga (3+), 1.22 eV for interstitial As (3+), 0.92 eV for the Se vacancy (2+), 1.08 eV for interstitial Hg (2+), 1.94 eV for Hg on As (3+), 1.96 eV for Ga on Se (3+), 0.74 eV for Hg on Se (+, spin 1/2), 0.77 eV for As on Ga (+, spin 1/2), 1.62 eV for interstitial Ga (2+, spin 1/2), 1.69 eV for interstitial As (2+, spin 1/2), 0.88 eV for As on Hg (+), 1.94 eV for Hg on As (2+, spin 1/2), 3.17 eV for the As vacancy (3+), 2.56 eV for Se on Hg (2+), 1.43 eV for the Se vacancy (+, spin 1/2), 1.49 eV for Ga on Se (+), 3.45 eV for the As vacancy (2+, spin 1/2), 1.94 eV for the As vacancy (+), 1.95 eV for interstitial As (+), 2.10 eV for Hg on As (+), 2.11 eV for Se on Ga (+), 2.28 eV for interstitial Ga (+) and 2.64 eV for Se on Hg (+, spin 1/2). Where a defect costs more at a greater charge, by these energies it never takes that charge with the Fermi level in the gap. Ga on Hg (+) has 3 Se at 2.42 Å and 1 As at 2.53 Å, where Hg had 1 As at 2.53 Å and 3 Se at 2.68 Å, and lies 0.3 Å off the site.", "n-type limit: 0.06 eV, counted from the conduction-band bottom into the gap. With the Fermi level there, the Hg vacancy (2−) costs nothing. By HSE06's edges that is too near the edge to tell whether n-type doping is hindered. This is in the same growth.", "In that growth, with the Fermi level at the conduction-band bottom, the formation energies, in the order in which the acceptors would pin it, are −0.11 eV for the Hg vacancy (2−), 0.11 eV for Hg on Ga (−), 0.18 eV for As on Se (−), 0.45 eV for the Se vacancy (2−), 1.16 eV for the Ga vacancy (3−), 0.56 eV for the Se vacancy (−, spin 1/2), 1.59 eV for the Ga vacancy (2−, spin 1/2), 2.59 eV for the As vacancy (3−), 2.11 eV for Ga on As (2−), 3.56 eV for Hg on As (3−), 2.43 eV for the As vacancy (2−, spin 1/2), 2.43 eV for Hg on Se (2−), 4.22 eV for Ga on Se (3−), 2.86 eV for Hg on As (2−, spin 1/2), 5.16 eV for interstitial As (3−), 1.81 eV for Hg on Se (−, spin 1/2), 1.89 eV for Ga on Se (−), 3.85 eV for interstitial Se (2−), 2.13 eV for the As vacancy (−), 2.34 eV for Ga on As (−, spin 1/2), 2.41 eV for Hg on As (−), 2.48 eV for interstitial As (−) and 3.70 eV for interstitial Se (−, spin 1/2). Where a defect costs more at a greater charge, by these energies it never takes that charge with the Fermi level in the gap. Around the Hg vacancy (2−), its nearest As (at first 2.53 Å away) moves about 0.35 Å inwards, and its 3 nearest Se (at first 2.68 Å away) move about 0.35 Å inwards.", "Se on Hg (4+), Se on Hg (3+), Se on Ga (3+), Se on Ga (2+), As on Hg (3+), As on Hg (2+), Hg on Se (4+), Hg on Se (3+), Hg on As (5+), Hg on As (4+), Ga on Se (5+), Ga on Se (2+) and Ga on Se (4+) are left out, since each doesn't hold that charge here, and takes electrons from the valence band or from distant atoms. Interstitial As (2−), Hg on Se (4−), Hg on Se (3−), Ga on Se (2−) and Ga on Hg (−) are left out, since each doesn't hold that charge here, and gives electrons to the conduction band or to distant atoms. Whether a defect holds a charge was tested only in PBEsol or r²SCAN, so a state that is left out might be held with the Fermi level between r²SCAN's band edge and HSE06's. The n-type limit lies beyond r²SCAN's own band edge, so such a state could pin the Fermi level sooner. A hole or an electron in a wide orbital that is made of a band's own states is taken to move with that band's edge from r²SCAN to HSE06. The formation energies above include that change, which is 0.18 eV for the As vacancy (2+, spin 1/2), 0.18 eV for Se on Hg (+, spin 1/2), 0.18 eV for the Ga vacancy (2−, spin 1/2), 0.51 eV for Hg on Se (2−), 0.26 eV for Hg on Se (−, spin 1/2) and 1.03 eV for Ga on Se (3−)."]}, "run_times": {"this_property": ["Our DFT code, r²SCAN single point, 2 runs (10 atoms): 11 s (49 k-points) and 15 s (196 k-points) on 4 vCPUs (AMD EPYC).", "Our DFT code, r²SCAN single point with band energies (10 atoms, 121 k-points, bands at 88 k-points): 20 s on 16 vCPUs (AMD EPYC).", "Our DFT code, r²SCAN single point with band energies (10 atoms, 121 k-points, bands at 3 k-points): 15 s on 4 vCPUs (AMD EPYC).", "Our DFT code, HSE06 single point (10 atoms, 100 k-points): 1.9 min on 16 vCPUs (AMD EPYC).", "Our DFT code, r²SCAN single point with band energies (10 atoms, 100 k-points, bands at 4 k-points): 12 s on 4 vCPUs (AMD EPYC).", "Our DFT code, r²SCAN DFPT Γ-point phonons, permittivity and Born charges with their ground state (10 atoms, 196 k-points, further k-points of its own for the field's response): 3.1 min on 16 vCPUs (AMD EPYC).", "pydefect, finite-size charge corrections, 202 runs: 2 to 4 s each on 4 vCPUs (AMD EPYC), summing to 9.2 min.", "Its runs, timed or not, include those on the perfect crystal, and any on an element, but not those behind its hull of competing phases."]}}